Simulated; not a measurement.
{"formula": "ZnSe", "space_group": "F-43m", "property": "a dopant's or impurity's charge states, levels and formation energy", "of": {"defect": "Ru on Zn's site"}, "series": ["Guests on Zn's site in ZnSe (F-43m)", "Ru on Zn's site in different crystals"], "results": {"r²SCAN": {"method": {"name": "r²SCAN supercell at one k-point, searched from several starting structures in PBEsol, corrected for its size, and set against HSE06's band edges, with the energies of the states that are stable or nearly so from a larger supercell of 128 atoms", "program": "VASP 6.6.1 for the supercells and the alignment of the band edges, and our DFT code for the host's permittivities, gap in HSE06 and competing phases, with our own scripts for the search, the relaxations and the size correction", "known_error": "As it's run here, against 33 measured levels of 4d and 5d metals on a site (21 in Si or Ge), this method was 0.18 eV off on average, or 14% of the gap (35% at worst), and mostly too high, where guessing mid-gap is 26% off. Any that it didn't find in the gap (5) count as at its edge. That passed our mark. The tests of the method as it's run here weren't blind: the calculation, and our rules for which values count, were refined after results on those cases had been seen, though nothing was fitted to them. Formation energies were checked only for 8 interstitial 3d metals in Si, and were 0.43 eV (16%) from measured ones on average, and mostly too low.", "formation_energies": "They are VASP's, all lowered by 0.01 eV, which is our DFT code's difference from it on single points at a charge of 0, each with its own elements. That is because VASP's PAW files here are lighter."}, "values": {"host_band_gap_in_HSE06_eV": 2.42, "stable_charges": [2, 1, 0, -1], "transition_levels": [{"charges": "+2/+1", "above_valence_band_eV": 0.49, "below_conduction_band_eV": 1.93}, {"charges": "+1/0", "above_valence_band_eV": 1.12, "below_conduction_band_eV": 1.3}, {"charges": "0/-1", "above_valence_band_eV": 1.74, "below_conduction_band_eV": 0.68}], "formation_energy_with_fermi_level_at_valence_band_top_eV": {"+2": 0.85, "+1": 1.34, "0": 2.46, "-1": 4.2}, "formation_energy_with_fermi_level_in_mid_gap_eV": 2.46, "growth_for_these_energies": {"favours_the_defect": "most", "chemical_potentials_from_elements_at_0_K_eV": {"Ru": 0.0, "Zn": -0.92}, "in_equilibrium_with": ["elemental Ru", "solid RuSe₂ from the Materials Project"]}, "unpaired_electrons": {"+2": 0, "+1": 1, "0": null, "-1": 3}, "capture_of_a_carrier": {"charge_before": 1, "captures": "electron", "zero_phonon_line_eV": 1.3, "relaxation_energy_eV": 0.29, "mean_phonon_energy_meV": 21, "huang_rhys_factor": 13.9, "classical_barrier_to_nonradiative_capture_eV": 0.87, "emission_peak_if_radiative_eV": 1.01, "emission_width_at_300_K_eV": 0.3}}, "bader_charges": {"method": "Bader's partition of r²SCAN's density in our DFT code, on VASP's structures and spins, in units of e. They are usually much smaller than formal charges.", "by_the_cell's_charge": {"+2": {"guest": 0.59, "atom_that_it_replaces": 0.84, "nearest_neighbours": [{"element": "Se", "count": 4, "mean_charge": -0.57, "in_the_perfect_crystal": -0.84}]}, "+1": {"guest": 0.56, "atom_that_it_replaces": 0.84, "nearest_neighbours": [{"element": "Se", "count": 4, "mean_charge": -0.66, "in_the_perfect_crystal": -0.84}]}, "0": {"guest": 0.48, "atom_that_it_replaces": 0.84, "nearest_neighbours": [{"element": "Se", "count": 4, "mean_charge": -0.74, "in_the_perfect_crystal": -0.84}]}, "−1": {"guest": 0.35, "atom_that_it_replaces": 0.84, "nearest_neighbours": [{"element": "Se", "count": 4, "mean_charge": -0.81, "in_the_perfect_crystal": -0.84}]}}}, "second_code": {"method": "Our DFT code repeated the stable states in r²SCAN as single points on VASP's structures and spins, with its own PAW files and its own energies of the elements. It then searched each for a lower electronic state, with the spin free and the atoms held. The structures, the band edges, any change in a larger supercell and any hydrogen-like estimate are taken from the first calculation, so those aren't checked.", "levels_above_valence_band": {"(+2/+1)": {"VASP_eV": 0.49, "dft_eV": 0.48, "difference_as_percent_of_the_gap": -0.3}, "(+1/0)": {"VASP_eV": 1.12, "dft_eV": 1.11, "difference_as_percent_of_the_gap": -0.4}, "(0/−1)": {"VASP_eV": 1.74, "dft_eV": 1.72, "difference_as_percent_of_the_gap": -0.7}}, "formation_energy_from_the_elements_in_mid_gap": {"VASP_eV": 3.39, "dft_eV": 3.38, "difference_as_percent": -0.4}, "search_by_charge": {"+2": "It found no state more than 0.05 eV lower.", "+1": "It found no state more than 0.05 eV lower.", "0": "It found no state more than 0.05 eV lower.", "−1": "It found no state more than 0.05 eV lower."}}, "g0w0": {"method": "Our DFT code ran G₀W₀ from r²SCAN, without spin–orbit coupling, on the host's own cell, with a k-mesh of 4×4×4, and on the defect's closed shells, with the supercell's 54 sites and one k-point. A closed shell's quasiparticle gives the level with the atoms held, and our own code corrects that for the cell's size, taking its charge as a point. VASP's energy of the relaxation that follows is added where an electron leaves, and subtracted where one arrives. A level that takes several electrons at once is the mean of its steps. These levels weren't converged in the cell's size or checked against measurements, and a d or f level can depend strongly on the functional from which G₀W₀ starts.", "host's_gap_eV": 2.77, "levels": {"(+2/+1)": {"r²SCAN's_level_as_percent_of_HSE06's_gap": 20, "G₀W₀'s_level_above_its_valence_band_eV": 0.7, "as_percent_of_its_gap": 25, "steps": [{"from_charge": 2, "to_charge": 1, "G₀W₀'s_level_with_the_atoms_held_eV": 0.93, "r²SCAN's_relaxation_energy_eV": 0.31, "change_in_a_larger_supercell_eV": 0.09}]}}}}, "HSE06": {"method": {"name": "HSE06 supercell at one k-point, with the atoms relaxed from where r²SCAN left them after a search in PBEsol, and also from where the other hybrid did, and corrected for its size, with r²SCAN's changes of energy in a larger supercell of 128 atoms", "program": "Our DFT code, after the semilocal runs in VASP 6.6.1, with our own scripts for the search, the relaxations and the size correction", "known_error": "As it's run here, against 33 measured levels of 4d and 5d metals on a site (21 in Si or Ge), this method was 0.12 eV off on average, or 10% of the gap (32% at worst), and mostly too high, where guessing mid-gap is 26% off. Any that it didn't find in the gap (6) count as at its edge. That passed our mark. The tests of the method as it's run here weren't blind: the calculation, and our rules for which values count, were refined after results on those cases had been seen, though nothing was fitted to them."}, "values": {"host_band_gap_eV": 2.42, "stable_charges": [2, 1, 0, -1], "transition_levels": [{"charges": "+2/+1", "above_valence_band_eV": 0.32, "below_conduction_band_eV": 2.1}, {"charges": "+1/0", "above_valence_band_eV": 0.96, "below_conduction_band_eV": 1.46}, {"charges": "0/-1", "above_valence_band_eV": 1.67, "below_conduction_band_eV": 0.76}], "capture_of_a_carrier": {"charge_before": 1, "captures": "electron", "zero_phonon_line_eV": 1.46, "relaxation_energy_eV": 0.36, "mean_phonon_energy_meV": 22, "huang_rhys_factor": 15.9, "classical_barrier_to_nonradiative_capture_eV": 0.85, "emission_peak_if_radiative_eV": 1.1, "emission_width_at_300_K_eV": 0.33}}}, "DD-RSH-CAM": {"method": {"name": "DD-RSH-CAM supercell at one k-point, with the atoms relaxed from where r²SCAN left them after a search in PBEsol, and also from where the other hybrid did, and corrected for its size, with r²SCAN's changes of energy in a larger supercell of 128 atoms", "program": "Our DFT code, after the semilocal runs in VASP 6.6.1, with our own scripts for the search, the relaxations and the size correction", "known_error": "As it's run here, against 31 measured levels of 4d and 5d metals on a site (21 in Si or Ge), this method was 0.17 eV off on average, or 13% of the gap (32% at worst), and mostly too high, where guessing mid-gap is 25% off. Any that it didn't find in the gap (6) count as at its edge. That passed our mark. It gave no value for 2 more. The tests of the method as it's run here weren't blind: the calculation, and our rules for which values count, were refined after results on those cases had been seen, though nothing was fitted to them."}, "values": {"host_band_gap_eV": 3.08, "stable_charges": [2, 1, 0, -1], "transition_levels": [{"charges": "+2/+1", "above_valence_band_eV": 0.44, "below_conduction_band_eV": 2.64}, {"charges": "+1/0", "above_valence_band_eV": 0.8, "below_conduction_band_eV": 2.28}, {"charges": "0/-1", "above_valence_band_eV": 2.13, "below_conduction_band_eV": 0.95}]}}}, "formation_energy_from_the_elements_in_mid_gap": {"about": "The guest comes from its element at 0 K, and any atom that it replaces returns to its own, so no compound limits their chemical potentials. The Fermi level is in the middle of HSE06's gap, and each method has its own lowest charge there. The elements have r²SCAN's structures and magnetic orders in each method, but for weak moments and moves worth under 0.05 eV, and any change that r²SCAN found in a larger supercell is added in each. Unless it's noted otherwise, the r²SCAN and rev-vdW-DF2 values are VASP's, shifted by our DFT code's difference from it on single points in r²SCAN. The HSE06 value comes from the same code and supercells as its levels, with no dispersion forces. The rev-vdW-DF2 value comes from single points in VASP on r²SCAN's structures and spins, at each charge within 0.5 eV of the lowest in r²SCAN. HSE06's and rev-vdW-DF2's formation energies haven't been checked against measurements. The charge in mid-gap is 0 in r²SCAN, 0 in HSE06, +1 in rev-vdW-DF2. HSE06's value rests on elemental Ru, and a hybrid is poorly suited to a metal with partly filled d bands.", "r²SCAN": {"program": "VASP, shifted towards our DFT code", "charge": 0, "energy_eV": 3.38}, "HSE06": {"program": "our DFT code", "charge": 0, "energy_eV": 2.97, "by_charge_with_fermi_level_at_valence_band_top_eV": {"+2": 1.69, "+1": 2.01, "0": 2.97, "−1": 4.63}}, "rev-vdW-DF2": {"program": "VASP, shifted towards our DFT code", "charge": 1, "energy_eV": 3.52}, "agreement": {"on_the_sign": "they agree", "spread_eV": 0.55, "spread_as_percent_of_the_mean_size": 17}}, "explaining_quantities": {"about": "These are for the first supercell, and the charges that came out stable, except those whose energy is only an estimate. Each functional relaxes from the last one's structure, and stops once it's predicted to gain under 8 meV more (16 in r²SCAN, after its first step), so distances may be a few hundredths of an Å off its own minimum, or still the last one's. One k-point can split bonds that should be equal, by as much as 6% for a soft centre in a narrow gap, and so a splitting of that size doesn't show a real distortion. A guest's move off its site may be false too. Orbitals are Kohn–Sham ones at the supercell's one k-point, which misses the band edges, and count from that functional's own valence-band top with no correction for the cell's charge, so they aren't transition levels. The nearest atoms needn't all be bonded.", "host_band_edges_on_r²SCAN's_structure_with_the_mean_potentials_aligned": {"r²SCAN": {"valence_band_top_eV": 0.0, "conduction_band_bottom_eV": 1.86}, "HSE06": {"valence_band_top_eV": -0.34, "conduction_band_bottom_eV": 2.08}}, "host_static_permittivity_in_r²SCAN_principal_values": [9.5, 9.5, 9.5], "r²SCAN": {"moments_and_shares": "within VASP's atomic spheres", "nearest_atoms_of_the_replaced_atom_Å": {"Se": [2.45, 2.45, 2.46, 2.46]}, "by_charge": {"+2": {"nearest_atoms_Å": {"Se": [2.39, 2.39, 2.39, 2.4]}, "guest_off_its_site_Å": 0.06, "largest_move_of_a_host_atom_Å": 0.11, "the_cell's_moment_μB": 0, "highest_filled_orbital": {"eV": -0.2, "percent_on_the_guest": 10}, "lowest_empty_orbital": {"eV": 0.73, "percent_on_the_guest": 62}}, "+1": {"nearest_atoms_Å": {"Se": [2.42, 2.43, 2.44, 2.45]}, "guest_off_its_site_Å": 0.08, "largest_move_of_a_host_atom_Å": 0.12, "the_cell's_moment_μB": 1, "moment_on_the_guest_μB": 0.73, "highest_filled_orbital": {"eV": 0.3, "percent_on_the_guest": 56}, "lowest_empty_orbital": {"eV": 1.05, "percent_on_the_guest": 62}}, "0": {"is_settled": false, "nearest_atoms_Å": {"Se": [2.45, 2.45, 2.51, 2.52]}, "guest_off_its_site_Å": 0.01, "largest_move_of_a_host_atom_Å": 0.08, "the_cell's_moment_μB": 2, "moment_on_the_guest_μB": 1.51, "highest_filled_orbital": {"eV": 0.84, "percent_on_the_guest": 59}, "lowest_empty_orbital": {"eV": 1.33, "percent_on_the_guest": 62}}, "-1": {"nearest_atoms_Å": {"Se": [2.52, 2.52, 2.52, 2.52]}, "guest_off_its_site_Å": 0.0, "largest_move_of_a_host_atom_Å": 0.07, "the_cell's_moment_μB": 3, "moment_on_the_guest_μB": 2.26, "highest_filled_orbital": {"eV": 1.5, "percent_on_the_guest": 86}, "lowest_empty_orbital": {"eV": 2.87, "percent_on_the_guest": 40}}}}, "HSE06": {"moments_and_shares": "Hirshfeld's and Voronoi's, in our DFT code", "nearest_atoms_of_the_replaced_atom_Å": {"Se": [2.45, 2.45, 2.46, 2.46]}, "by_charge": {"+2": {"nearest_atoms_Å": {"Se": [2.36, 2.36, 2.36, 2.37]}, "guest_off_its_site_Å": 0.07, "largest_move_of_a_host_atom_Å": 0.14, "the_cell's_moment_μB": 0, "highest_filled_orbital": {"eV": -0.25, "percent_on_the_guest": 3}, "lowest_empty_orbital": {"eV": 1.37, "percent_on_the_guest": 47}}, "+1": {"nearest_atoms_Å": {"Se": [2.4, 2.4, 2.41, 2.43]}, "guest_off_its_site_Å": 0.09, "largest_move_of_a_host_atom_Å": 0.13, "the_cell's_moment_μB": 1, "moment_on_the_guest_μB": 0.74, "highest_filled_orbital": {"eV": 0.09, "percent_on_the_guest": 35}, "lowest_empty_orbital": {"eV": 1.69, "percent_on_the_guest": 48}}, "0": {"nearest_atoms_Å": {"Se": [2.42, 2.43, 2.5, 2.5]}, "guest_off_its_site_Å": 0.01, "largest_move_of_a_host_atom_Å": 0.1, "the_cell's_moment_μB": 2, "moment_on_the_guest_μB": 1.53, "highest_filled_orbital": {"eV": 0.62, "percent_on_the_guest": 40}, "lowest_empty_orbital": {"eV": 2.06, "percent_on_the_guest": 52}}, "-1": {"nearest_atoms_Å": {"Se": [2.5, 2.5, 2.5, 2.5]}, "guest_off_its_site_Å": 0.0, "largest_move_of_a_host_atom_Å": 0.06, "the_cell's_moment_μB": 3, "moment_on_the_guest_μB": 2.31, "highest_filled_orbital": {"eV": 1.23, "percent_on_the_guest": 45}, "lowest_empty_orbital": {"eV": 3.54, "percent_on_the_guest": 8}}}}, "DD-RSH-CAM": {"moments_and_shares": "Hirshfeld's and Voronoi's, in our DFT code", "nearest_atoms_of_the_replaced_atom_Å": {"Se": [2.45, 2.45, 2.46, 2.46]}, "by_charge": {"+2": {"nearest_atoms_Å": {"Se": [2.36, 2.36, 2.36, 2.36]}, "guest_off_its_site_Å": 0.07, "largest_move_of_a_host_atom_Å": 0.14, "the_cell's_moment_μB": 0, "highest_filled_orbital": {"eV": -0.25, "percent_on_the_guest": 2}, "lowest_empty_orbital": {"eV": 1.87, "percent_on_the_guest": 47}}, "+1": {"nearest_atoms_Å": {"Se": [2.39, 2.39, 2.41, 2.43]}, "guest_off_its_site_Å": 0.11, "largest_move_of_a_host_atom_Å": 0.14, "the_cell's_moment_μB": 1, "moment_on_the_guest_μB": 0.82, "highest_filled_orbital": {"eV": -0.06, "percent_on_the_guest": 27}, "lowest_empty_orbital": {"eV": 2.2, "percent_on_the_guest": 48}}, "0": {"nearest_atoms_Å": {"Se": [2.52, 2.52, 2.52, 2.53]}, "guest_off_its_site_Å": 0.02, "largest_move_of_a_host_atom_Å": 0.07, "the_cell's_moment_μB": 4, "moment_on_the_guest_μB": 3.13, "highest_filled_orbital": {"eV": 0.25, "percent_on_the_guest": 17}, "lowest_empty_orbital": {"eV": 2.97, "percent_on_the_guest": 72}}, "-1": {"nearest_atoms_Å": {"Se": [2.5, 2.51, 2.5, 2.5]}, "guest_off_its_site_Å": 0.0, "largest_move_of_a_host_atom_Å": 0.06, "the_cell's_moment_μB": 3, "moment_on_the_guest_μB": 2.41, "highest_filled_orbital": {"eV": 1.11, "percent_on_the_guest": 39}, "lowest_empty_orbital": {"eV": 4.22, "percent_on_the_guest": 4}}}}}, "structure": {"host": {"relaxed_in": "r²SCAN", "relaxed_by": "our DFT code", "cell": {"a": 5.667}, "sites": [["Zn", "4a", 0, 0, 0], ["Se", "4c", 0.25, 0.25, 0.25]], "starting_structure": "a measured one from the Crystallography Open Database"}, "defect_in_r²SCAN": {"supercell_vectors_Å": [[-8.5, 0.0, 8.5], [0.0, 8.5, 8.5], [-8.5, 8.5, 0.0]], "the_16_nearest_atoms_from_the_guest_by_charge_Å": {"+2": [["Se", 1.36, 1.43, 1.34], ["Se", -1.36, 1.42, -1.36], ["Se", -1.41, -1.35, 1.39], ["Se", 1.4, -1.34, -1.41], ["Zn", 0.06, -2.82, 2.88], ["Zn", 2.88, -2.81, 0.05], ["Zn", -2.89, -2.81, -0.07], ["Zn", -0.06, -2.81, -2.9], ["Zn", 2.87, 0.01, 2.86], ["Zn", -2.88, 0.13, 2.87], ["Zn", -2.88, 0.0, -2.88], ["Zn", 2.88, 0.13, -2.9], ["Zn", -0.08, 2.93, 2.85], ["Zn", -2.87, 2.93, 0.07], ["Zn", 2.86, 2.94, -0.09], ["Zn", 0.07, 2.93, -2.87]], "+1": [["Se", 1.37, -1.45, -1.37], ["Se", -1.38, -1.44, 1.39], ["Se", 1.46, 1.26, 1.49], ["Se", -1.49, 1.28, -1.47], ["Zn", 2.85, 2.76, -0.01], ["Zn", 0.0, 2.76, -2.86], ["Zn", -0.02, 2.77, 2.87], ["Zn", -2.87, 2.77, 0.01], ["Zn", 2.84, -0.02, -2.84], ["Zn", -2.86, -0.03, 2.85], ["Zn", -0.05, -2.91, -2.84], ["Zn", 2.84, -2.91, 0.05], ["Zn", -2.85, -2.9, -0.04], ["Zn", 0.04, -2.91, 2.85], ["Zn", 2.9, -0.14, 2.91], ["Zn", -2.91, -0.13, -2.9]], "0, not settled": [["Se", -1.38, -1.48, 1.38], ["Se", 1.37, -1.48, -1.39], ["Se", 1.44, 1.46, 1.45], ["Se", -1.45, 1.46, -1.45], ["Zn", 2.79, 0.0, -2.81], ["Zn", -2.8, 0.0, 2.79], ["Zn", 2.83, 0.02, 2.84], ["Zn", 2.83, -2.85, 0.02], ["Zn", -2.84, 0.02, -2.85], ["Zn", -2.84, -2.85, -0.04], ["Zn", 0.03, -2.86, 2.84], ["Zn", 2.83, 2.87, 0.0], ["Zn", -0.04, -2.85, -2.85], ["Zn", -2.85, 2.87, -0.01], ["Zn", -0.01, 2.88, 2.84], ["Zn", -0.01, 2.87, -2.85]], "-1": [["Se", 1.46, 1.45, 1.46], ["Se", -1.46, 1.45, -1.46], ["Se", 1.45, -1.46, -1.45], ["Se", -1.45, -1.47, 1.46], ["Zn", 2.83, -0.02, -2.83], ["Zn", -2.83, -0.02, 2.83], ["Zn", -2.83, -2.83, 0.02], ["Zn", 2.83, 2.83, 0.03], ["Zn", -2.83, 2.83, -0.03], ["Zn", 2.83, -2.83, -0.02], ["Zn", 0.03, 2.83, 2.83], ["Zn", 0.02, -2.83, -2.83], ["Zn", -0.03, 2.83, -2.83], ["Zn", -0.02, -2.83, 2.83], ["Zn", 2.84, 0.02, 2.83], ["Zn", -2.83, 0.02, -2.84]]}}}, "notes": {"on all the methods": ["Charges from +2 to −4 were calculated, in a supercell of 54 atoms whose images lie 12.0 Å apart. There, at one mean-value k-point, away from Γ, VASP relaxed 48 defect structures with PBEsol, and then, with r²SCAN, the best at each charge that the defect held. A relaxation stops, often at its first step in the second functional, once it is predicted to gain under 4 meV more in the first or 8 meV in the second (16 after its first step), and that gain is counted. One that runs out of steps may have up to 50 meV left. The size correction (after Kumagai and Oba) uses a static permittivity of 9.5. Of the structures in PBEsol, 16 began from random distortions, at charges of +2, +1, 0 and −1. Where PBEsol left other forms near the best there, the lowest few were relaxed in r²SCAN too. Last, one in PBEsol began from the best structure of a nearby charge. That stage found no clearly lower state that is counted.", "An electron that might trap itself beside it wasn't sought.", "Only the nearest neighbours are listed, so longer bonds may be left out.", "Every value leaves out spin–orbit coupling, which in r²SCAN narrows the host's gap by 0.12 eV (7%).", "The host was relaxed with its symmetry kept. On a coarser k-mesh that both codes took, VASP's gap with the supercell's PAW files differs from our DFT code's in HSE06 by −0.020 eV (−0.8%), and in DD-RSH-CAM by −0.033 eV (−1.1%).", "DD-RSH-CAM's share of exact exchange comes from the electronic permittivity in r²SCAN, and wasn't made self-consistent. Fitted to the screening in the random-phase approximation on r²SCAN's bands, its inverse range is 1.23 Å⁻¹.", "The search can still miss a lower structure. In 91 settled defects of a random sample, twelve further random starting structures at each charge that they held lowered the least energy at some Fermi level by over 0.1 eV in 11, in r²SCAN's first supercell. The median of those falls was 0.4 eV (17% of the gap), and the largest 1.9 eV. Counting unstable charges too, 27 of 424 states fell by over 0.1 eV. This record's values include no such further random structures.", "To scale any error here, 0.1 eV is 4.1% of this crystal's gap in HSE06. The tests and other runs of ours that the methods' notes cite mostly used earlier builds of the programs."], "on r²SCAN": ["Aligned by the mean electrostatic potential, HSE06's valence-band top lies 0.34 eV below r²SCAN's, and its conduction-band bottom 0.22 eV above r²SCAN's, whose gap is 1.86 eV with the supercell's settings. Unless it is said below, a deep level stays put while those edges move, so its depth changes by that edge's shift.", "With r²SCAN, VASP also relaxed the states that are stable or nearly so in a larger supercell, of 128 atoms whose images lie 16.0 Å apart, and corrected them likewise. That changed their energies by −0.01 eV at +2, +0.08 eV at +1, +0.08 eV at 0 and −0.02 eV at −1. The results include those changes, while the structures and the relaxation that follows a capture are the first cell's. Any other charge takes the change of the nearest one that was repeated. Counting from the valence-band top, the first cell alone gave (+2/+1) at 0.41 eV; (+1/0) at 1.12 eV; (0/−1) at 1.85 eV. A still larger cell might move (0/−1) by up to as much again, either way.", "At a charge of 0, with two unpaired electrons and 87% of the atoms' spin on one Ru, it has 4 Se at 2.45 to 2.52 Å, where Zn had 4 Se at 2.45 Å. At a charge of −1, with three unpaired electrons and 89% of the atoms' spin on one Ru, it has 4 Se at 2.52 Å, where Zn had 4 Se at 2.45 Å. At a charge of +1, with one unpaired electron and 84% of the atoms' spin on one Ru, it has 4 Se at 2.42 to 2.45 Å, where Zn had 4 Se at 2.45 Å. At a charge of +2, it has 4 Se at 2.39 Å, where Zn had 4 Se at 2.45 Å.", "At a charge of +1 the defect can capture an electron from the conduction-band bottom, which frees 1.30 eV. The atoms then move, by 3.2 amu^½ Å in mass-weighted distance, and give 0.29 eV to phonons, so the emission peaks at 1.01 eV. Of that relaxation, 0.09 eV is the correction for the cell's size, mostly for the ions' polarisation beyond it. The motion and its forces are only those within the cell. By the forces that set off that motion, the phonons' mean energy is 21 meV, and so the Huang–Rhys factor is 14. That makes the band 0.19 eV wide at half its height in the cold, and 0.30 eV at 300 K. The two states' parabolas cross 0.87 eV up, which is the classical barrier to capture without light. Any error in HSE06's gap passes into these energies. Stiff modes rule the phonons' mean energy, so the Huang–Rhys factor is a lower bound. This isn't the light of a transition within Ru's own d or f shells, which wasn't calculated. In our tests of an earlier version of this method in GaN, emission peaks were 0.15 to 0.9 eV too low, or 4 to 26% of its gap.", "Where Ru has a partly filled d or f shell, its levels are less sure, since r²SCAN misplaces such a shell. The spin isn't settled, since in the first supercell, with four unpaired electrons the charge of 0 lies only about 0.05 eV higher than with two.", "With the Fermi level at the valence-band top, the formation energy is 7.65 eV at a charge of −2, 10.53 eV at −3 and 14.48 eV at −4. By these runs those charges are never stable, and in a larger cell the defect may not keep them.", "HSE06 often makes so wide a gap too narrow, by a few tenths of an eV or, in the widest, by over 2 eV, so levels may lie further from one edge or both than is given, and one just inside the true gap may be missed. The edges' error also passes into the formation energies of charged states, and of those with a shallow or localised carrier.", "The chemical potentials rest on energies at 0 K in r²SCAN, by our DFT code, of the elements, the host and any competing phases, each relaxed within its symmetry and searched for lower magnetic states in small cells. Those phases were picked from lists of known and predicted crystals by earlier calculations and learned potentials' estimates, so one may have been missed. Unmeasured cells that seem to be only the host with a little of the guest weren't counted."], "on HSE06": ["Our DFT code then relaxed the perfect cell and nine of the defect's structures in HSE06, on the same lattice. The perfect cell's atoms hardly moved. The valence-band top is the perfect cell's highest level, moved by HSE06's step from its k-point to the true top, and the gap of 2.4 eV is HSE06's by our DFT code.", "At each structure's end our DFT code searched for a lower electronic state, with the net spin free. The atoms were held in that search, so it can miss a state that is lower only once they have moved. For the states that count it found none more than 0.03 eV lower.", "At a charge of 0 the defect was also relaxed from the structure and spin that it has in DD-RSH-CAM, which gave no clearly lower state that it holds tightly.", "With r²SCAN, VASP also relaxed the states that are stable or nearly so in a larger supercell, of 128 atoms whose images lie 16.0 Å apart, and corrected them likewise. That changed their energies by −0.01 eV at +2, +0.08 eV at +1, +0.08 eV at 0 and −0.02 eV at −1. HSE06 wasn't run in that cell, and its energies at those charges are given the same changes. A still larger cell might move a level by up to as much again, either way. Any other charge takes the change of the nearest one that was repeated.", "As the Fermi level rises through the gap, the defect's charge goes from +2 to +1, then 0, then −1. (+2/+1) lies 0.32 eV above the valence-band top and 2.10 eV below the conduction-band bottom. (+1/0) lies 0.96 eV above the valence-band top and 1.46 eV below the conduction-band bottom. (0/−1) lies 1.67 eV above the valence-band top and 0.76 eV below the conduction-band bottom.", "Counting from the valence-band top, the study from r²SCAN's energies, in the same gap, has (+2/+1) at 0.49 eV; (+1/0) at 1.12 eV; (0/−1) at 1.74 eV.", "At a charge of 0, with two unpaired electrons and 76% of the atoms' spin on one Ru, it has 4 Se at 2.42 to 2.50 Å, where Zn had 4 Se at 2.45 Å. At a charge of +1, with one unpaired electron and 73% of the atoms' spin on one Ru, it has 4 Se at 2.40 to 2.43 Å, where Zn had 4 Se at 2.45 Å. At a charge of −1, with three unpaired electrons and 77% of the atoms' spin on one Ru, it has 4 Se at 2.50 Å, where Zn had 4 Se at 2.45 Å. At a charge of +2, it has 4 Se at 2.36 Å, where Zn had 4 Se at 2.45 Å.", "The defect's own relaxation in HSE06 gained 0.03 eV at +2, 0.02 eV at +1, 0.01 eV at 0, 0.01 eV at −1, 0.01 eV at −2, 0.02 eV at −3 and 0.02 eV at −4.", "At a charge of +1 the defect can capture an electron from the conduction-band bottom, which frees 1.46 eV. The atoms then move, by 3.6 amu^½ Å in mass-weighted distance, and give 0.36 eV to phonons, so the emission peaks at 1.10 eV. Of that relaxation, 0.09 eV is the correction for the cell's size, mostly for the ions' polarisation beyond it. The motion and its forces are only those within the cell. By the forces that set off that motion, the phonons' mean energy is 22 meV, and so the Huang–Rhys factor is 16. That makes the band 0.21 eV wide at half its height in the cold, and 0.33 eV at 300 K. The two states' parabolas cross 0.85 eV up, which is the classical barrier to capture without light. Any error in HSE06's gap passes into these energies. Stiff modes rule the phonons' mean energy, so the Huang–Rhys factor is a lower bound. This isn't the light of a transition within Ru's own d or f shells, which wasn't calculated. This hybrid's light, as it's calculated here, wasn't checked against measurement.", "Where Ru has a partly filled d or f shell, its levels are less sure, since its starting structures and spins come from semilocal functionals, and a hybrid too can misplace such a shell.", "HSE06 often makes so wide a gap too narrow, by a few tenths of an eV or, in the widest, by over 2 eV, so levels may lie further from one edge or both than is given, and one just inside the true gap may be missed."], "on DD-RSH-CAM": ["Our DFT code then relaxed the perfect cell and nine of the defect's structures in DD-RSH-CAM, on the same lattice. The perfect cell's atoms hardly moved. The valence-band top is the perfect cell's highest level, moved by DD-RSH-CAM's step from its k-point to the true top, and the gap of 3.1 eV is DD-RSH-CAM's by our DFT code. DD-RSH-CAM's share of exact exchange falls from 100% at short range to 16% at long range, which is the inverse of the crystal's electronic permittivity, and is half way between at 0.4 Å.", "At each structure's end our DFT code searched for a lower electronic state, with the net spin free. The atoms were held in that search, so it can miss a state that is lower only once they have moved. At a charge of 0 the state that counts is that search's, with four unpaired electrons, and lies 0.30 eV below the state with two unpaired electrons from which the search began, which is part of its gain on relaxing.", "At a charge of 0 the defect was also relaxed from the structure and spin that it has in HSE06, which gave no clearly lower state that it holds tightly.", "With r²SCAN, VASP also relaxed the states that are stable or nearly so in a larger supercell, of 128 atoms whose images lie 16.0 Å apart, and corrected them likewise. That changed their energies by −0.01 eV at +2, +0.08 eV at +1, +0.08 eV at 0 and −0.02 eV at −1. DD-RSH-CAM wasn't run in that cell, and its energies at those charges are given the same changes. A still larger cell might move a level by up to as much again, either way. Any other charge takes the change of the nearest one that was repeated.", "Counting from the valence-band top, the study from r²SCAN's energies, in HSE06's gap of 2.4 eV, has (+2/+1) at 0.49 eV; (+1/0) at 1.12 eV; (0/−1) at 1.74 eV. That puts (+2/+1) 1.93 eV, (+1/0) 1.30 eV and (0/−1) 0.68 eV below HSE06's conduction-band bottom.", "At a charge of 0, with four unpaired electrons and 78% of the atoms' spin on one Ru, it has 4 Se at 2.52 Å, where Zn had 4 Se at 2.45 Å. At a charge of +1, with one unpaired electron and 80% of the atoms' spin on one Ru, it has 4 Se at 2.39 to 2.43 Å, where Zn had 4 Se at 2.45 Å. At a charge of −1, with three unpaired electrons and 80% of the atoms' spin on one Ru, it has 4 Se at 2.50 Å, where Zn had 4 Se at 2.45 Å. At a charge of +2, it has 4 Se at 2.36 Å, where Zn had 4 Se at 2.45 Å.", "The defect's own relaxation in DD-RSH-CAM gained 0.06 eV at +2, 0.03 eV at +1, 0.31 eV at 0, 0.01 eV at −1, 0.02 eV at −2, 0.04 eV at −3 and 0.04 eV at −4.", "Of that relaxation, 0.10 eV is the correction for the cell's size, mostly for the ions' polarisation beyond it. The motion and its forces are only those within the cell. By the forces that set off that motion, the phonons' mean energy is 24 meV, and so the Huang–Rhys factor is 9.3. That makes the band 0.17 eV wide at half its height in the cold, and 0.26 eV at 300 K. The two states' parabolas cross 4.1 eV up, which is the classical barrier to capture without light. Any error in DD-RSH-CAM's gap passes into these energies. Stiff modes rule the phonons' mean energy, so the Huang–Rhys factor is a lower bound. This isn't the light of a transition within Ru's own d or f shells, which wasn't calculated. This hybrid's light, as it's calculated here, wasn't checked against measurement.", "Where Ru has a partly filled d or f shell, its levels are less sure, since its starting structures and spins come from semilocal functionals, and a hybrid too can misplace such a shell."]}, "run_times": ["HSE06 single point, with a search for lower states, in our DFT code (54 atoms): 14 s on one H200.", "HSE06 relaxation, with a search for lower states, in our DFT code (54 atoms): 19 s on one H200.", "HSE06 band edges of the host in our DFT code (2 atoms): 6 s on 16 vCPUs (AMD EPYC).", "HSE06 relaxation, with a search for lower states, in our DFT code, 10 runs (54 atoms): 341 to 5,112 s each on 8 vCPUs (AMD EPYC, Intel Xeon).", "DD-RSH-CAM single point, with a search for lower states, in our DFT code (54 atoms): 23 s on one H100.", "DD-RSH-CAM relaxation, with a search for lower states, in our DFT code (54 atoms): 20 s on one H100.", "DD-RSH-CAM band edges of the host in our DFT code (2 atoms): 9 s on 16 vCPUs (AMD EPYC).", "DD-RSH-CAM relaxation, with a search for lower states, in our DFT code, 9 runs (54 atoms): 612 to 4,757 s each on 8 vCPUs (AMD EPYC, Intel Xeon).", "HSE06 single point, with a search for lower states, in our DFT code (54 atoms): 531 s on 8 vCPUs (AMD EPYC).", "DD-RSH-CAM single point, with a search for lower states, in our DFT code (54 atoms): 1,144 s on 8 vCPUs (AMD EPYC).", "HSE06 single point of a reference in our DFT code, 2 runs (2 atoms): 20 to 35 s each on 8 vCPUs (AMD EPYC).", "r²SCAN single point, with a search for lower states, in our DFT code, 5 runs (54 atoms): 35 to 181 s each on 8 vCPUs (AMD EPYC, Intel Xeon).", "r²SCAN single point of a reference in our DFT code, 2 runs (2 atoms): 4 to 6 s each on 8 vCPUs (AMD EPYC).", "G₀W₀ of the host in our DFT code (2 atoms): 6 s on 16 vCPUs (AMD EPYC).", "G₀W₀ of a doped supercell in our DFT code (54 atoms): 682 s on 16 vCPUs (Intel Xeon)."]}